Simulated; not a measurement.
{"formula": "RuIrZnGa", "space_group": "F-43m", "property": "magnetic moments under pressure", "method": {"name": "r²SCAN, from cells of slightly less and more volume with the shape and atoms relaxed, at 0 K", "program": "dft", "known_error": "In our tests of r²SCAN on three strongly magnetic metals, the net moment's fall with pressure was within 12% of the measured one in two of them, but three times too small in YFe₂, and in 29 crystals whose d ln m/d ln V was 1 or more, another meta-GGA found no magnetic order in half, and typically differed by a factor of two in the rest."}, "notes": ["The values leave out spin–orbit coupling."], "caution": "The crystal's structure or ground state is in some doubt; see the notes after the results.", "structure": {"cell": {"a": 6.002}, "sites": [["Ru", "4a", 0, 0, 0], ["Ir", "4b", 0.5, 0.5, 0.5], ["Zn", "4c", 0.25, 0.25, 0.25], ["Ga", "4d", 0.75, 0.75, 0.75]], "relaxed_in": "r²SCAN", "starting_structure": "a calculated one from the Alexandria database"}, "values": {"log_moment_slope_with_log_volume": 15.3, "hydrostatic_bulk_modulus_GPa": 228}, "ground_state": {"method": "r²SCAN", "program": "dft", "energy_above_hull_meV_per_atom": 73, "magnetic_order": "ferromagnetic", "kind_of_order_is_decided_in_this_method": false}, "notes_on_the_results": {"notes": ["With 2% less and more volume (steps of 0.02 in ln V), and the shape and atoms relaxed, in the same magnetic order, the pressure changes by +4.79 and −4.35 GPa, which is a bulk modulus of 228 GPa.", "The integral of the spin density's size, which is 0.05 μB per atom, changes by −36.64% when squeezed and by +24.38% when stretched, so d ln m/d ln V is 15.25. The net moment changes by −0.068 and +0.045 μB per formula unit.", "The remaining notes are on the crystal's structure and ground state.", "The magnetic order is undecided, since the lowest states are too close to rank with confidence. DFT often gives a metal weak moments that the real one lacks, so this one's may not be real.", "The moments vanish in a run with spin–orbit coupling, so the magnetic order that is given may exist only without it."]}, "run_times": {"this_property": ["r²SCAN relaxation in a fixed cell, 3 runs (4 atoms, 16×16×16 k-mesh, spin-polarised, 1 step): 11 to 16 s each on 16 vCPUs (Intel Xeon), summing to 38 s."]}}